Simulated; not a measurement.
{"subject": "Diffusion of Y along the coincidence interface of Cu(111) with β-Si3N4(0001)", "series": ["Solutes and the host's own atoms diffusing along the coincidence interface of Cu(111) with β-Si3N4(0001), in which the moving element changes", "Diffusion of Y along interfaces of Cu (fcc), in which the liner or cap changes"], "method": "Plane-wave PAW r²SCAN, at a cutoff of 510 eV, with no spin–orbit coupling, zero-point energy, tunnelling or entropy. The periodic cell has 116 sites and one defect, 7.6 Å from its images. Its size is fixed, as are the atoms at its second interface, 14.0 Å away through the Cu and 11.9 Å on the other side. The perfect crystal's cell has 108 sites, and meshes that are about as dense. A learned potential proposed the defect's forms and the hops between them, some of several atoms at once, from 4.5 Å into the Cu, where heights are negative, to 1.0 Å beyond the interface. The guest wasn't tried on the sites of the Si3N4 or inside that, where it may lie lower. An optimiser of ours then relaxed on r²SCAN's forces the forms that might be lowest, and the forms and saddles of the lowest routes, aiming at 0.03 eV/Å, on 6 k-points and with a Gaussian smearing of 0.25 eV. Those runs had no spin. It passed by those of the host's hops that the potential, corrected by the case's DFT results, put about 0.3 eV or more under their route's top. For some lesser hop it found only a path that stays under the route's top, and no saddle. Hops in which atoms pass from site to site in a ring round the cell were left out. Each relaxed hop was traced from end to end, in steps that move no atom by more than about 1 Å, so a short one may have no points but its ends and its top. No frequencies were calculated. Each energy is a single point on 42 k-points, with a search for lower electronic states, extrapolated from a smearing of 0.15 eV. There the program solves a few k-points and interpolates to the rest, and the search's trials take a coarser mesh. The other methods are such single points on r²SCAN's deciding structures, on 42 k-points, scaled to their own volume of Cu: PBEsol (480 eV, lengths × 0.9964) and RPBE (480 eV, lengths × 1.0269). Lengths, charges and moments are r²SCAN's. A route is a chain of hops that carries Y on without end, at least partly along the named direction, and its migration barrier is its highest point over that defect's lowest form. A guest and its vacancy or extra atom travel together, within about half the cell's width, so routes on which they part are left out. Each activation energy counts from the lowest state in its own cell, so where the interface binds the mover it can have a higher one than the crystal and still carry more. An activation energy adds the cost of forming that defect from the lowest state of Y in the same cell, with the host's atoms taken from or given to the perfect crystal.", "known_errors": "In random cases without a gap, a second search, twice as hard and on another potential, changed the easiest direction's value by 0.03 eV on average (2% of the mean value), and by over 0.1 eV in 4 of 32, and the other direction's by 0.02 eV on average (1% of the mean value), and by over 0.1 eV in 3 of 32. In tests, mostly of metals' grain boundaries, a new search in a cell of about twice the area changed the easiest direction's value by 0.15 eV on average (8% of the mean value), and by over 0.1 eV in 7 of 12, and the other direction's by 0.13 eV on average (6% of the mean value), and by over 0.1 eV in 3 of 11. One ordered boundary or interface at 0 K isn't a real one, which is more disordered and has many routes.", "lab_check": "This sort missed its lab check, of activation energies along wires' interfaces. Differences between liners or caps were off by 0.39 eV, or 128% of their measured size. Real liners and caps are often amorphous, and ours are crystals.", "clean_interface": {"method": "r²SCAN", "surface_cells_of_wire_and_partner": [9, 1], "angle_between_their_shortest_lattice_vectors_deg": 0.0, "wire_strain_percent": 0, "partner_principal_strains_percent": [-0.3, -0.3], "wire_thickness_A": 14.0, "partner_thickness_A": 11.8, "wire_atoms_in_a_full_layer": 9, "wire_atoms_added_at_the_interface": -3, "wires_outer_layers": [{"atoms": 6, "spacing_from_the_partners_first_layer_A": 1.36}], "pairs_across_the_interface": {"Cu-N": {"shortest_A": 2.0, "within_2.44_A": {"pairs_per_nm2": 12.0, "mean_A": 2.01}}, "Cu-Si": {"shortest_A": 2.43, "within_2.92_A": {"pairs_per_nm2": 12.0, "mean_A": 2.51}}}, "work_of_parting_one_layer_within_the_wire_J_m2": 2.68, "found_by": "learned potentials' searches over translations and the number of the wire's atoms, with the lowest forms relaxed in r²SCAN. The orientation and termination were chosen, and the interface was kept sharp."}, "doubts": ["Some of these results are doubtful; see the notes after them."], "in_the_perfect_crystal": [{"defect": "Y on a site", "searched": {"PET-MAD": {"starts": 5, "forms": 1}, "r²SCAN": {"forms": 1}}, "forms": [{"form": "A", "Y": {"neighbours_A": {"Cu": [2.68, 2.68, 2.68, 2.68, 2.68, 2.68, 2.68, 2.68, 2.68, 2.68, 2.68, 2.68]}, "next_atom_beyond_those_A": 3.55, "Voronoi_volume_A3": 13.6, "from_the_nearest_Cu_site_A": 0.0, "Bader_charge_e": 1.51}, "over_the_lowest_form_eV": {"r²SCAN": 0.0}}], "lowest_form_over_the_lowest_state_of_Y_here_eV": {"r²SCAN": 0.0, "PBEsol": 0.0, "RPBE": 0.0}}, {"defect": "Y in place of Cu, with one Cu vacancy", "searched": {"PET-MAD": {"starts": 20, "forms": 6, "paths": 20}, "r²SCAN": {"forms": 2, "paths": 1, "further_tops_looked_at": 1}}, "forms": [{"form": "A", "Y": {"neighbours_A": {"Cu": [2.57, 2.57, 2.57, 2.57, 2.76, 2.76, 3.01, 3.01, 3.01, 3.01, 3.01, 3.02, 3.27]}, "next_atom_beyond_those_A": 3.62, "Voronoi_volume_A3": 16.2, "from_the_nearest_Cu_site_A": 0.83, "Bader_charge_e": 1.62}, "emptiest_Cu_site_before_it_was_emptied": {"neighbours_A": {"Cu": [2.53, 2.53, 2.53, 2.53, 2.53, 2.53, 2.53, 2.53, 2.53, 2.53, 2.53, 2.53]}, "next_atom_beyond_those_A": 3.58, "Voronoi_volume_A3": 11.4}, "nearest_atom_to_that_site_now_A": 1.69, "Y_to_that_A": 1.69, "over_the_lowest_form_eV": {"r²SCAN": 0.0}}, {"form": "B", "Y": {"neighbours_A": {"Cu": [2.67, 2.68, 2.68, 2.68, 2.68, 2.68, 2.68, 2.69, 2.69, 2.69, 2.7, 2.7]}, "next_atom_beyond_those_A": 3.53, "Voronoi_volume_A3": 13.7, "from_the_nearest_Cu_site_A": 0.03, "Bader_charge_e": 1.52}, "emptiest_Cu_site_before_it_was_emptied": {"neighbours_A": {"Cu": [2.53, 2.53, 2.53, 2.53, 2.53, 2.53, 2.53, 2.53, 2.53, 2.53, 2.53, 2.53]}, "next_atom_beyond_those_A": 3.58, "Voronoi_volume_A3": 11.4}, "nearest_atom_to_that_site_now_A": 2.37, "Y_to_that_A": 4.35, "over_the_lowest_form_eV": {"r²SCAN": 0.67}}], "lowest_form_over_the_lowest_state_of_Y_here_eV": {"r²SCAN": 0.42, "PBEsol": 0.55, "RPBE": 0.42}, "main_hops": [{"hop": 1, "between_forms": ["A", "B"], "atoms_that_move_A": [["Cu", 2.36], ["Y", 1.67]], "Y_at_the_top": {"neighbours_A": {"Cu": [2.61, 2.62, 2.62, 2.65, 2.69, 2.7, 2.78, 2.78, 2.79, 2.79, 2.85, 2.86]}, "next_atom_beyond_those_A": 3.29, "Voronoi_volume_A3": 14.4, "Bader_charge_e": 1.56}, "top_over_its_two_ends_eV": {"r²SCAN": [0.88, 0.21]}, "top_over_the_lowest_form_eV": {"r²SCAN": 0.88}}], "lowest_route_in_any_direction": {"hops_in_a_repeat": 7, "repeat_A": 2.53, "highest_hop": 1, "migration_barrier_eV": {"r²SCAN": 0.88, "PBEsol": 0.88, "RPBE": 0.72}}}, {"defect": "Y as an interstitial, or on a site beside an interstitial Cu atom", "not_calculated": "The learned potential put this defect's forms, and any routes that it found, over 1 eV above another's."}], "at_the_interface": [{"defect": "Y on a site", "searched": {"PET-MAD": {"starts": 21, "forms": 5}, "r²SCAN": {"forms": 1}}, "forms": [{"form": "A", "Y": {"height_A": -0.29, "neighbours_A": {"N": [2.38, 2.42, 2.46, 2.86], "Cu": [2.68, 2.75, 2.79], "Si": [2.94]}, "next_atom_beyond_those_A": 3.04, "Voronoi_volume_A3": 15.8, "from_the_nearest_Cu_site_A": 1.32, "Bader_charge_e": 1.92}, "host_atoms_well_off_their_sites": 1, "over_the_lowest_form_eV": {"r²SCAN": 0.0}}]}, {"defect": "Y in place of Cu, with one Cu vacancy", "searched": {"PET-MAD": {"starts": 102, "forms": 35, "paths": 65}, "r²SCAN": {"forms": 10, "paths": 10, "further_tops_looked_at": 4}}, "forms": [{"form": "A", "Y": {"height_A": -0.31, "neighbours_A": {"N": [2.38, 2.41, 2.42]}, "next_atom_beyond_those_A": 2.69, "Voronoi_volume_A3": 15.8, "from_the_nearest_Cu_site_A": 1.28, "Bader_charge_e": 1.91}, "emptiest_Cu_site_before_it_was_emptied": {"height_A": -0.68, "neighbours_A": {"N": [2.01]}, "next_atom_beyond_those_A": 2.46, "Voronoi_volume_A3": 12.8}, "nearest_atom_to_that_site_now_A": 1.61, "Y_to_that_A": 1.61, "over_the_lowest_form_eV": {"r²SCAN": 0.0}}, {"form": "B", "Y": {"height_A": -2.0, "neighbours_A": {"N": [2.52], "Cu": [2.66, 2.7, 2.9, 2.91, 3.02, 3.14, 3.23], "Si": [2.97]}, "next_atom_beyond_those_A": 3.26, "Voronoi_volume_A3": 18.7, "from_the_nearest_Cu_site_A": 1.35, "Bader_charge_e": 1.79}, "emptiest_Cu_site_before_it_was_emptied": {"height_A": -2.75, "neighbours_A": {"Cu": [2.49, 2.49, 2.51, 2.51, 2.51, 2.51, 2.51, 2.51, 2.52, 2.56]}, "next_atom_beyond_those_A": 3.47, "Voronoi_volume_A3": 13.0}, "nearest_atom_to_that_site_now_A": 1.58, "Y_to_that_A": 1.58, "over_the_lowest_form_eV": {"r²SCAN": 0.87}}, {"form": "C", "Y": {"height_A": -1.95, "neighbours_A": {"N": [2.61, 3.18], "Cu": [2.63, 2.73, 2.8, 2.84, 3.01, 3.05, 3.11, 3.13, 3.14, 3.16, 3.24], "Si": [2.91]}, "next_atom_beyond_those_A": 3.3, "Voronoi_volume_A3": 18.0, "from_the_nearest_Cu_site_A": 1.1, "Bader_charge_e": 1.76}, "emptiest_Cu_site_before_it_was_emptied": {"height_A": -2.68, "neighbours_A": {"Cu": [2.41, 2.51, 2.51, 2.53, 2.54, 2.55, 2.55, 2.56, 2.56, 2.56, 2.56]}, "next_atom_beyond_those_A": 3.48, "Voronoi_volume_A3": 12.3}, "nearest_atom_to_that_site_now_A": 2.07, "Y_to_that_A": 2.11, "over_the_lowest_form_eV": {"r²SCAN": 1.42}}, {"form": "D", "Y": {"height_A": -1.82, "neighbours_A": {"N": [2.5, 3.15], "Cu": [2.71, 2.71, 2.74, 2.75, 2.84, 2.85, 3.2, 3.21], "Si": [2.98, 3.01]}, "next_atom_beyond_those_A": 3.29, "Voronoi_volume_A3": 17.1, "from_the_nearest_Cu_site_A": 1.02, "Bader_charge_e": 1.73}, "emptiest_Cu_site_before_it_was_emptied": {"height_A": -2.71, "neighbours_A": {"Cu": [2.5, 2.5, 2.51, 2.51, 2.52, 2.53, 2.53, 2.54, 2.54, 2.55, 2.55, 2.56]}, "next_atom_beyond_those_A": 3.55, "Voronoi_volume_A3": 11.4}, "nearest_atom_to_that_site_now_A": 2.13, "Y_to_that_A": 2.97, "over_the_lowest_form_eV": {"r²SCAN": 1.71}}, {"form": "E", "Y": {"height_A": -1.69, "neighbours_A": {"N": [2.46, 3.0], "Cu": [2.69, 2.73, 2.73, 2.77, 2.81, 2.91, 2.92, 3.05], "Si": [2.9, 2.95]}, "next_atom_beyond_those_A": 3.36, "Voronoi_volume_A3": 16.5, "from_the_nearest_Cu_site_A": 1.13, "Bader_charge_e": 1.73}, "emptiest_Cu_site_before_it_was_emptied": {"height_A": -0.68, "neighbours_A": {"N": [2.0]}, "next_atom_beyond_those_A": 2.41, "Voronoi_volume_A3": 12.2}, "nearest_atom_to_that_site_now_A": 2.0, "Y_to_that_A": 3.27, "over_the_lowest_form_eV": {"r²SCAN": 1.83}}], "lowest_form_over_the_lowest_state_of_Y_here_eV": {"r²SCAN": 0.0, "PBEsol": 0.0, "RPBE": 0.0}, "main_hops": [{"hop": 1, "between_forms": ["E", "B"], "atoms_that_move_A": [["Cu", 2.41], ["Cu", 2.14], ["Y", 1.25]], "Y_at_the_top": {"height_A": -1.72, "neighbours_A": {"N": [2.48, 3.01], "Cu": [2.67, 2.7, 2.73, 2.76, 2.87, 2.92, 2.97, 3.01], "Si": [2.93, 2.95]}, "next_atom_beyond_those_A": 3.34, "Voronoi_volume_A3": 16.5, "Bader_charge_e": 1.73}, "top_over_its_two_ends_eV": {"r²SCAN": [0.15, 1.1]}, "top_over_the_lowest_form_eV": {"r²SCAN": 1.97}}, {"hop": 2, "between_forms": ["D", "E"], "atoms_that_move_A": [["Cu", 2.19]], "Cu_at_the_top": {"height_A": -1.8, "neighbours_A": {"Cu": [2.35, 2.37, 2.42, 2.43, 2.48]}, "next_atom_beyond_those_A": 2.85, "Voronoi_volume_A3": 15.2, "Bader_charge_e": 0.03}, "top_over_its_two_ends_eV": {"r²SCAN": [0.61, 0.5]}, "top_over_the_lowest_form_eV": {"r²SCAN": 2.32}}, {"hop": 3, "between_forms": ["C", "D"], "atoms_that_move_A": [["Cu", 2.77]], "Cu_at_the_top": {"height_A": -2.83, "neighbours_A": {"Cu": [2.31, 2.31, 2.42, 2.63, 2.63, 2.71, 2.81], "Y": [2.79]}, "next_atom_beyond_those_A": 3.09, "Voronoi_volume_A3": 14.7, "Bader_charge_e": -0.13}, "top_over_its_two_ends_eV": {"r²SCAN": [0.97, 0.67]}, "top_over_the_lowest_form_eV": {"r²SCAN": 2.38}}], "lowest_route_along_[-101]": {"hops_in_a_repeat": 23, "repeat_A": {"[-101]": 3.79, "[1-21]": 6.57}, "highest_hop": 3, "migration_barrier_eV": {"r²SCAN": 2.38, "PBEsol": 2.31, "RPBE": 2.04}}, "lowest_route_along_[1-21]": {"hops_in_a_repeat": 23, "repeat_A": {"[-101]": 3.79, "[1-21]": 6.57}, "highest_hop": 3, "migration_barrier_eV": {"r²SCAN": 2.38, "PBEsol": 2.31, "RPBE": 2.04}}}, {"defect": "Y as an interstitial, or on a site beside an interstitial Cu atom", "searched": {"PET-MAD": {"starts": 179, "forms": 39, "paths": 84}, "r²SCAN": {"forms": 4, "paths": 2, "further_tops_looked_at": 2}}, "forms": [{"form": "A", "Y": {"height_A": -0.23, "neighbours_A": {"N": [2.41, 2.43, 2.48, 2.62], "Cu": [2.95, 2.96, 2.97, 3.04, 3.06, 3.06, 3.07, 3.11], "Si": [2.99, 3.08, 3.1]}, "next_atom_beyond_those_A": 3.67, "Voronoi_volume_A3": 16.4, "from_the_nearest_Cu_site_A": 1.55, "Bader_charge_e": 1.97}, "Cu_atom_farthest_off_a_site": {"height_A": -1.18, "neighbours_A": {"N": [2.1], "Cu": [2.28, 2.44, 2.46, 2.65, 2.68, 2.72], "Si": [2.31]}, "next_atom_beyond_those_A": 2.88, "Voronoi_volume_A3": 13.0, "from_the_nearest_Cu_site_A": 1.9}, "Y_to_that_A": 3.97, "host_atoms_well_off_their_sites": 4, "over_the_lowest_form_eV": {"r²SCAN": 0.0}}, {"form": "B", "Y": {"height_A": -0.33, "neighbours_A": {"N": [2.29, 2.47, 2.6], "Cu": [2.66, 2.67, 2.7, 2.8, 2.88, 2.9]}, "next_atom_beyond_those_A": 2.98, "Voronoi_volume_A3": 15.0, "from_the_nearest_Cu_site_A": 0.86, "Bader_charge_e": 1.82}, "Cu_atom_farthest_off_a_site": {"height_A": -1.19, "neighbours_A": {"N": [2.02], "Cu": [2.26, 2.42, 2.49, 2.5, 2.58], "Si": [2.4, 2.68]}, "next_atom_beyond_those_A": 3.03, "Voronoi_volume_A3": 12.9, "from_the_nearest_Cu_site_A": 1.82}, "Y_to_that_A": 3.22, "host_atoms_well_off_their_sites": 1, "over_the_lowest_form_eV": {"r²SCAN": 0.01}}, {"form": "C", "Y": {"height_A": -0.28, "neighbours_A": {"N": [2.37, 2.43, 2.53, 2.9], "Cu": [2.72, 2.83, 2.85, 2.88], "Si": [2.93]}, "next_atom_beyond_those_A": 3.0, "Voronoi_volume_A3": 15.8, "from_the_nearest_Cu_site_A": 1.42, "Bader_charge_e": 1.91}, "Cu_atom_farthest_off_a_site": {"height_A": -1.2, "neighbours_A": {"N": [2.14], "Cu": [2.24, 2.4, 2.52, 2.64, 2.71, 2.71], "Si": [2.26]}, "next_atom_beyond_those_A": 2.87, "Voronoi_volume_A3": 13.4, "from_the_nearest_Cu_site_A": 1.74}, "Y_to_that_A": 3.63, "host_atoms_well_off_their_sites": 2, "over_the_lowest_form_eV": {"r²SCAN": 0.04}}, {"form": "D", "Y": {"height_A": -1.18, "neighbours_A": {"N": [2.35, 2.47], "Cu": [2.37, 2.66, 2.83, 2.88], "Si": [2.59, 2.75]}, "next_atom_beyond_those_A": 2.99, "Voronoi_volume_A3": 14.8, "from_the_nearest_Cu_site_A": 1.61, "Bader_charge_e": 1.68}, "host_atoms_well_off_their_sites": 2, "over_the_lowest_form_eV": {"r²SCAN": 1.85}}], "main_hops": [{"hop": 1, "between_forms": ["D", "D"], "atoms_that_move_A": [["Y", 2.26], ["Cu", 1.46], ["Cu", 1.39]], "Y_at_the_top": {"height_A": -1.32, "neighbours_A": {"N": [2.23], "Cu": [2.42, 2.58, 2.61, 2.75], "Si": [2.7, 2.76]}, "next_atom_beyond_those_A": 2.96, "Voronoi_volume_A3": 15.1, "Bader_charge_e": 1.62}, "top_over_its_two_ends_eV": {"r²SCAN": [0.08, 0.08]}, "top_over_the_lowest_form_eV": {"r²SCAN": 1.92}}, {"hop": 2, "between_forms": ["D", "B"], "atoms_that_move_A": [["Cu", 2.58], ["Y", 2.53], ["Cu", 2.45]], "Y_at_the_top": {"height_A": -1.05, "neighbours_A": {"N": [2.3, 2.46], "Cu": [2.42, 2.81, 2.86, 2.87], "Si": [2.66, 2.75]}, "next_atom_beyond_those_A": 3.0, "Voronoi_volume_A3": 15.2, "Bader_charge_e": 1.73}, "top_over_its_two_ends_eV": {"r²SCAN": [0.19, 2.02]}, "top_over_the_lowest_form_eV": {"r²SCAN": 2.04}}], "lowest_route_along_[-101]": {"hops_in_a_repeat": 9, "repeat_A": {"[-101]": 3.79, "[1-21]": 6.57}, "highest_hop": 2, "migration_barrier_eV": {"r²SCAN": 2.04, "PBEsol": 2.12, "RPBE": 1.8}}, "lowest_route_along_[1-21]": {"hops_in_a_repeat": 9, "repeat_A": {"[-101]": 3.79, "[1-21]": 6.57}, "highest_hop": 2, "migration_barrier_eV": {"r²SCAN": 2.04, "PBEsol": 2.12, "RPBE": 1.8}}}], "result": {"in the perfect crystal": {"carried_in_r²SCAN_by": "Y in place of Cu, with one Cu vacancy", "activation_energy_eV": {"r²SCAN": 1.3, "PBEsol": 1.43, "RPBE": 1.14}}, "along [-101]": {"carried_in_r²SCAN_by": "Y in place of Cu, with one Cu vacancy", "activation_energy_eV": {"r²SCAN": 2.38, "PBEsol": 2.31, "RPBE": 2.04}}, "along [1-21]": {"carried_in_r²SCAN_by": "Y in place of Cu, with one Cu vacancy", "activation_energy_eV": {"r²SCAN": 2.38, "PBEsol": 2.31, "RPBE": 2.04}}, "segregation_energy_eV_negative_if_bound": {"r²SCAN": -2.9, "PBEsol": -2.61, "RPBE": -2.53}, "easiest_top_over_the_lowest_state_in_the_perfect_crystal_eV": {"r²SCAN": -0.51, "PBEsol": -0.3, "RPBE": -0.49}, "easiest_direction_less_the_perfect_crystal_eV": {"r²SCAN": 1.08, "PBEsol": 0.88, "RPBE": 0.9}, "agreement": "The methods agree on the sign. In r²SCAN, PBEsol and RPBE the activation energy is higher along the interface. They span 0.20 eV, or 19% of the largest.", "with_the_segregation_energy_counted": {"about": "That difference plus the segregation energy is the change in the activation energy of the flux of Y, while it's dilute and in equilibrium with the perfect crystal. A strongly bound one soon fills its sites, and then gains less.", "easiest_direction_less_the_perfect_crystal_eV": {"r²SCAN": -1.82, "PBEsol": -1.73, "RPBE": -1.63}, "agreement": "The methods agree on the sign. In r²SCAN, PBEsol and RPBE that flux has a lower activation energy along the interface. They span 0.19 eV, or 10% of the largest."}, "log10_rates": {"about": "The common logarithm of (kT/h) exp(−E/kT), per second, with that activation energy as E. The prefactor is assumed, and entropies and correlation are left out, so it may be off by a few powers of ten.", "at_100_C": {"easiest direction": {"r²SCAN": -19.3, "PBEsol": -18.3, "RPBE": -14.7, "spread": 4.6}, "perfect crystal": {"r²SCAN": -4.7, "PBEsol": -6.4, "RPBE": -2.5, "spread": 3.9}}, "at_400_C": {"easiest direction": {"r²SCAN": -4.7, "PBEsol": -4.1, "RPBE": -2.1, "spread": 2.6}, "perfect crystal": {"r²SCAN": 3.4, "PBEsol": 2.4, "RPBE": 4.6, "spread": 2.2}}}}, "structures": {"of": "Y in place of Cu, with one Cu vacancy, at the interface, relaxed in r²SCAN", "cell_A": [[7.5849, 0.0, 0.0], [-3.7924, 6.5687, 0.0], [0.0, 0.0, 25.8632]], "interface_at_z_A": 12.93, "symbols": "Si Si Si N N N N Si Si Si N N N N Cu Cu Cu Cu Cu Cu Cu Cu Cu Si Si Si N N N N Si Si Si N N N N Si Si Si N N N N Si Si Si N N N N Si Si Si N N N N Si Si Si N N N N Cu Cu Cu Cu Cu Cu Cu Cu Cu Cu Cu Cu Cu Cu Cu Cu Cu Cu Cu Cu Cu Cu Cu Cu Cu Cu Cu Cu Cu Cu Cu Cu Cu Cu Cu Cu Cu Cu Cu Cu Cu Cu Cu Cu Cu Cu Cu Cu Cu Y", "lowest_form_A": [[0.22, 2.67, 22.4], [1.38, 5.42, 22.4], [-1.58, 5.06, 22.4], [0.01, 4.39, 22.44], [6.22, 1.98, 22.35], [2.78, 4.4, 22.35], [2.4, 0.21, 22.35], [3.6, 3.95, 23.8], [2.38, 1.15, 23.8], [5.42, 1.49, 23.8], [3.8, 2.2, 23.8], [-2.41, 4.61, 23.84], [1.02, 2.18, 23.84], [1.41, 6.37, 23.84], [2.53, 3.04, 25.83], [1.3, 5.21, 25.47], [3.7, 0.68, 25.83], [5.16, 2.87, 25.83], [3.75, 5.14, 25.85], [6.37, 0.77, 25.85], [0.07, 2.86, 25.47], [-1.35, 5.09, 25.47], [1.28, 0.68, 25.85], [0.14, 2.61, 13.56], [1.41, 5.42, 13.63], [-1.66, 5.09, 13.59], [-0.02, 4.38, 13.48], [6.08, 2.06, 13.65], [2.79, 4.38, 13.67], [2.47, 0.25, 13.63], [3.57, 4.0, 15.15], [2.37, 1.17, 15.08], [5.38, 1.51, 15.12], [3.77, 2.24, 15.0], [-2.42, 4.66, 15.13], [0.96, 2.17, 15.08], [1.4, 6.36, 15.13], [0.18, 2.68, 16.55], [1.37, 5.43, 16.58], [-1.58, 5.1, 16.57], [-0.01, 4.39, 16.53], [6.18, 1.98, 16.57], [2.77, 4.42, 16.6], [2.4, 0.25, 16.56], [3.6, 3.93, 18.04], [2.4, 1.19, 18.01], [5.37, 1.52, 18.03], [3.79, 2.22, 18.0], [-2.41, 4.64, 18.02], [0.99, 2.19, 18.0], [1.39, 6.37, 18.03], [0.2, 2.68, 19.47], [1.38, 5.42, 19.48], [-1.58, 5.08, 19.48], [0.0, 4.39, 19.47], [6.2, 1.97, 19.47], [2.79, 4.41, 19.48], [2.39, 0.24, 19.46], [3.6, 3.92, 20.92], [2.41, 1.17, 20.92], [5.38, 1.51, 20.92], [3.8, 2.2, 20.93], [-2.4, 4.62, 20.92], [1.01, 2.19, 20.92], [1.4, 6.36, 20.93], [3.81, 2.17, 1.97], [2.51, 4.39, 1.96], [1.27, 6.54, 1.93], [-1.2, 2.19, 1.95], [-2.5, 4.36, 1.94], [0.01, -0.01, 2.0], [1.28, 2.19, 1.94], [0.02, 4.36, 1.66], [-1.26, 6.5, 1.95], [5.09, 1.42, 3.99], [3.81, 3.62, 4.0], [2.54, 5.8, 4.01], [0.03, 1.43, 4.0], [-1.23, 3.62, 3.95], [-2.51, 5.79, 4.01], [2.54, 1.42, 3.99], [1.27, 3.62, 3.96], [0.02, 5.78, 3.94], [0.03, 2.86, 6.03], [-1.23, 5.05, 6.02], [1.28, 0.67, 6.05], [2.54, 2.87, 6.04], [1.28, 5.04, 6.02], [3.82, 0.67, 6.01], [5.1, 2.87, 6.04], [3.82, 5.06, 6.07], [6.36, 0.68, 6.04], [1.3, 2.1, 8.12], [0.03, 4.25, 8.06], [2.55, -0.06, 8.05], [3.82, 2.13, 8.05], [2.53, 4.33, 8.11], [5.11, -0.07, 8.03], [6.35, 2.1, 8.11], [-2.47, 4.33, 8.08], [0.03, -0.08, 8.16], [2.62, 1.37, 10.14], [1.32, 3.51, 10.22], [0.06, 5.66, 9.93], [5.05, 1.35, 10.12], [3.84, 3.64, 10.05], [2.54, 5.76, 10.24], [0.01, 1.4, 10.21], [-1.26, 3.54, 10.15], [-2.41, 5.79, 10.24], [6.22, 0.62, 12.23], [4.01, 5.27, 12.23], [1.26, 1.06, 12.2], [3.79, -0.01, 12.03], [3.98, 2.6, 12.62]], "top_of_the_easiest_route_A": [[0.22, 2.67, 22.4], [1.38, 5.42, 22.4], [-1.58, 5.06, 22.4], [0.01, 4.39, 22.44], [6.22, 1.98, 22.35], [2.78, 4.4, 22.35], [2.4, 0.21, 22.35], [3.6, 3.95, 23.8], [2.38, 1.15, 23.8], [5.42, 1.49, 23.8], [3.8, 2.2, 23.8], [-2.41, 4.61, 23.84], [1.02, 2.18, 23.84], [1.41, 6.37, 23.84], [2.53, 3.04, 25.83], [1.3, 5.21, 25.47], [3.7, 0.68, 25.83], [5.16, 2.87, 25.83], [3.75, 5.14, 25.85], [6.37, 0.77, 25.85], [0.07, 2.86, 25.47], [-1.35, 5.09, 25.47], [1.28, 0.68, 25.85], [0.38, 2.53, 13.7], [1.55, 5.45, 13.64], [-1.5, 4.94, 13.64], [0.17, 4.3, 13.48], [6.39, 1.87, 13.68], [2.93, 4.41, 13.65], [2.48, 0.1, 13.65], [3.71, 3.86, 15.09], [2.52, 1.08, 15.09], [5.5, 1.46, 15.08], [3.9, 2.13, 14.98], [-2.28, 4.51, 15.15], [1.16, 2.14, 15.18], [1.48, 6.31, 15.14], [0.28, 2.62, 16.59], [1.48, 5.36, 16.57], [-1.48, 5.02, 16.59], [0.1, 4.33, 16.54], [6.29, 1.91, 16.56], [2.89, 4.36, 16.55], [2.48, 0.17, 16.57], [3.67, 3.87, 18.02], [2.48, 1.13, 18.02], [5.44, 1.47, 18.0], [3.86, 2.16, 17.99], [-2.34, 4.58, 18.03], [1.07, 2.14, 18.04], [1.47, 6.32, 18.01], [0.24, 2.65, 19.48], [1.43, 5.39, 19.47], [-1.54, 5.04, 19.49], [0.05, 4.36, 19.48], [6.25, 1.94, 19.46], [2.84, 4.38, 19.45], [2.44, 0.2, 19.48], [3.62, 3.9, 20.92], [2.43, 1.16, 20.92], [5.4, 1.49, 20.91], [3.82, 2.18, 20.93], [-2.38, 4.6, 20.93], [1.03, 2.17, 20.94], [1.43, 6.34, 20.92], [3.72, 2.25, 1.97], [2.41, 4.48, 1.93], [1.19, 6.63, 1.95], [-1.29, 2.27, 1.98], [-2.58, 4.43, 1.95], [-0.06, 0.06, 2.0], [1.18, 2.27, 1.92], [-0.07, 4.44, 1.66], [-1.34, 6.59, 1.96], [4.93, 1.58, 4.01], [3.64, 3.77, 3.99], [2.38, 5.96, 4.01], [-0.13, 1.58, 4.02], [-1.38, 3.77, 3.99], [-2.66, 5.94, 4.01], [2.38, 1.56, 3.98], [1.1, 3.78, 3.94], [-0.14, 5.94, 3.97], [-0.2, 3.1, 6.09], [-1.46, 5.27, 6.05], [1.04, 0.89, 6.04], [2.31, 3.06, 6.01], [1.03, 5.27, 6.03], [3.6, 0.9, 6.03], [4.86, 3.1, 6.05], [3.57, 5.27, 6.03], [6.12, 0.91, 6.07], [0.98, 2.39, 8.17], [-0.31, 4.59, 8.2], [2.27, 0.27, 8.02], [3.56, 2.42, 8.09], [2.18, 4.51, 8.02], [4.86, 0.2, 8.1], [6.05, 2.43, 8.16], [-2.86, 4.64, 8.07], [-0.28, 0.19, 8.12], [2.36, 1.96, 10.15], [-0.3, 6.29, 9.99], [4.78, 1.7, 10.22], [3.0, 5.1, 10.1], [-0.36, 1.64, 10.19], [-2.0, 4.0, 10.18], [-2.64, 6.34, 10.15], [2.93, 2.93, 12.3], [6.22, 0.29, 11.97], [5.5, 2.83, 12.24], [4.26, 5.0, 12.16], [1.3, 1.05, 12.19], [3.83, 0.58, 12.24], [0.62, 4.06, 11.12]]}, "notes_on_the_results": {"doubts": ["For Y in place of Cu, with one Cu vacancy, at the interface: in this narrow cell it can travel through its periodic image, by a closed row of displaced atoms or by leaving a part of itself behind, which is no lone defect's route. Such forms, and the hops whose proposed paths do so, were set aside. ", "For Y in place of Cu, with one Cu vacancy, at the interface: at its highest point in either direction the two sides have sheared by 0.4 Å, which one defect couldn't do to a wide interface, so that barrier may depend on the cell's width.", "For Y as an interstitial, or on a site beside an interstitial Cu atom, at the interface: it probably lies lower just beyond the searched zone, so it may not stay at the interface.", "For Y as an interstitial, or on a site beside an interstitial Cu atom, at the interface: its highest hop along [-101] moves 3 atoms at once, by 7.6 Å in all, in a cell only 7.6 Å wide, so its barrier may depend on that width.", "For Y as an interstitial, or on a site beside an interstitial Cu atom, at the interface: its highest hop along [1-21] moves 3 atoms at once, by 7.6 Å in all, in a cell only 7.6 Å wide, so its barrier may depend on that width."]}, "run_times": ["search for forms and paths on the learned potential PET-MAD, 23 runs (107 to 117 atoms): 2 to 2,842 s each on 8 vCPUs (AMD EPYC, Intel Xeon).", "search for forms and paths on the learned potential PET-MAD, 3 runs (115 to 117 atoms): 119 to 1,950 s each on 16 vCPUs (AMD EPYC, Intel Xeon).", "force constants on the learned potential PET-MAD, from which DFT's optimiser starts, 13 runs (115 to 117 atoms): 44 to 178 s each on 8 vCPUs (AMD EPYC, Intel Xeon).", "r²SCAN relaxations of forms, paths and saddles in the DFT code, 18 runs (115 to 117 atoms): 9 to 81 s each on one H100.", "r²SCAN single point, with a search for lower electronic states, in the DFT code, 20 runs (107 to 117 atoms): 30 to 50 s each on one H100.", "PBEsol stresses of the perfect crystal, for its lattice, in the DFT code (1 atoms): 4 s on 16 vCPUs (AMD EPYC).", "PBEsol single point, with a search for lower electronic states, in the DFT code, 10 runs (107 to 117 atoms): 20 to 32 s each on one H100.", "RPBE stresses of the perfect crystal, for its lattice, in the DFT code (1 atoms): 5 s on 16 vCPUs (AMD EPYC).", "RPBE single point, with a search for lower electronic states, in the DFT code, 10 runs (107 to 117 atoms): 21 to 39 s each on one H100.", "r²SCAN single point, with a search for lower electronic states, in the DFT code (116 atoms): 39 s on one H200.", "PBEsol single point, with a search for lower electronic states, in the DFT code (116 atoms): 24 s on one H200.", "RPBE single point, with a search for lower electronic states, in the DFT code (116 atoms): 19 s on one H200.", "r²SCAN relaxations of forms, paths and saddles in the DFT code, 4 runs (107 to 108 atoms): 246 to 828 s each on 8 vCPUs (AMD EPYC 9755)."]}